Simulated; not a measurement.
{"formula": "C7H16B9N", "space_group": "Cc", "property": "band gap", "method": {"name": "HSE06, without phonons or spin–orbit coupling, but for the values that name the coupling", "program": "dft", "known_error": ""}, "structure": {"cell": {"a": 7.352, "b": 18.567, "c": 8.427, "beta": 99.06}, "sites": [["C", "4a", 0, 0.0215, 0], ["C", "4a", 0.0014, 0.2499, 0.9574], ["C", "4a", 0.009, 0.171, 0.9676], ["C", "4a", 0.1072, 0.2857, 0.8323], ["C", "4a", 0.1395, 0.0544, 0.9316], ["C", "4a", 0.1441, 0.1284, 0.9157], ["C", "4a", 0.3674, 0.4356, 0.5488], ["H", "4a", 0.0068, 0.274, 0.2516], ["H", "4a", -0.0053, 0.0362, 0.5153], ["H", "4a", 0.0312, 0.4835, 0.8878], ["H", "4a", 0.0307, 0.3726, 0.614], ["H", "4a", 0.1765, 0.2484, 0.7633], ["H", "4a", 0.1835, 0.0916, 0.2882], ["H", "4a", 0.1802, 0.2312, 0.5092], ["H", "4a", 0.2341, 0.4099, 0.1941], ["H", "4a", 0.2468, 0.0219, 0.8929], ["H", "4a", 0.255, 0.1535, 0.8659], ["H", "4a", 0.253, 0.4553, 0.6028], ["H", "4a", 0.2726, 0.3339, 0.5659], ["H", "4a", 0.2824, 0.1912, 0.3091], ["H", "4a", 0.3363, 0.2545, 0.0818], ["H", "4a", 0.3175, 0.0824, 0.6351], ["H", "4a", 0.3657, 0.3773, 0.8671], ["B", "4a", 0.019, 0.3581, 0.7505], ["B", "4a", 0.0138, 0.3026, 0.1264], ["B", "4a", 0.0289, 0.4199, 0.908], ["B", "4a", 0.1441, 0.3776, 0.0871], ["B", "4a", 0.2088, 0.291, 0.0299], ["B", "4a", 0.2177, 0.3635, 0.8986], ["B", "4a", 0.3173, 0.125, 0.3418], ["B", "4a", 0.3144, 0.2036, 0.4728], ["B", "4a", 0.3967, 0.1186, 0.5514], ["N", "4a", 0.3755, 0.3637, 0.5307]], "relaxed_in": "r²SCAN+rVV10", "starting_structure": "a measured one from the Crystallography Open Database"}, "values": {"band_gap_eV": 3.45, "gap_type": "direct", "valence_top_at": "Γ", "conduction_bottom_at": "Γ", "least_direct_gap_eV": 3.45, "band_gap_with_spin_orbit_eV": 3.45}, "ground_state": {"method": "r²SCAN+rVV10", "program": "dft", "energy_above_hull_meV_per_atom": 208, "band_gap_eV": 2.72, "magnetic_order": "none"}, "notes_on_the_results": {"notes": ["Spin–orbit coupling doesn't change the gap in r²SCAN on this structure, and so is taken not to change HSE06's.", "The remaining notes are on the crystal's structure and ground state.", "Its volume ends 6% smaller than in the measured structure from which it began. The calculation leaves out thermal and zero-point expansion."]}, "run_times": {"this_property": ["HSE06 single point with band energies (66 atoms, 20 k-points, bands at 3 k-points): 23 s on 32 vCPUs (AMD EPYC).", "r²SCAN single point, 2 runs (66 atoms): 9 s (20 k-points) and 33 s (81 k-points) on 16 vCPUs.", "r²SCAN single point with band energies, 2 runs (66 atoms, 20 k-points): 13 s (bands at 13 k-points) and 58 s (bands at 64 k-points) on 16 vCPUs.", "r²SCAN+SOC single point with band energies (66 atoms, 20 k-points, with a search for the band edges over many further k-points): 1.7 min on 16 vCPUs (Intel Xeon).", "Together these used 69 vCPU-minutes.", "Of these, the runs added for a study of the band edges with spin–orbit coupling (methods run: r²SCAN, r²SCAN+SOC) used 57 vCPU-minutes.", "A calculation may also rest on runs that weren't added for it."]}}